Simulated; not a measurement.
{"property": "capture of carriers at a defect's level", "host": "wurtzite GaN", "formula": "GaN", "space_group": "P6_3mc", "defect": "Mn on a site of Ga next to S on a site of N", "symbol": "Mn_Ga–S_N", "level": "(+1/0)", "series": ["Capture at the levels of Mn_Ga–S_N in wurtzite GaN", "Capture at the (+1/0) level of Mn_Ga in wurtzite GaN, alone and with a neighbouring defect", "Capture at the (+1/0) level of S_N in wurtzite GaN, alone and with a neighbouring defect"], "method": "Every value is calculated by DFT, and not measured, in our plane-wave PAW DFT code. Each is under its method's name: the screened hybrid HSE06; DD-r²SCAN, which is r²SCAN with a share of 1/ε∞ = 0.184 of unscreened exact exchange; the middle-range hybrid HISS; or plain r²SCAN, whose gap is too narrow. The cell has 156 sites, on r²SCAN's lattice, with one mean-value k-point and smooth cutoffs centred on 480 eV (HSE06 and HISS) and 510 eV (DD-r²SCAN and r²SCAN). Each charge's start came from a search of many sites, shapes and spins in r²SCAN and HSE06, on an earlier build. HSE06 relaxed those starts. To find two states that a downhill path joins, one charge's structure is then given the other charge and relaxed. Each method relaxed both states at those spins, and followed each along the line through the minima, with closed shells kept unpolarised. Lower electronic states were searched for at both minima's structures, and not at the other points. The points take a looser SCF tolerance than the default, which moved a test's energy by under 0.2 meV. Where the carrier leaves its orbital on the defect, the difference of the two curves is extended as a straight line. Levels have Kumagai and Oba's correction (Phys. Rev. B 89, 195205), and count from that method's own band edges. The ions beyond the cell are added, as a second vibration that a point charge displaces, to the relaxation energies, Huang–Rhys factors, light, barriers and cross-sections. Cross-sections follow Alkauskas, Yan and Van de Walle (Phys. Rev. B 90, 075202), on each method's anharmonic curves. All take HSE06's electron–phonon coupling with the bands within 26 meV of the edge, uncorrected for the cell's charge, and a point charge's Sommerfeld factor at HSE06's harmonic mean mass. That analysis is by our own code. There is no spin–orbit coupling, dispersion term, vibrational entropy or narrowing of the gap by vibrations.", "lab_check": {"result": "This kind missed most of the marks that were set before it was compared with measurements. Only its levels passed. The figures are HSE06's, mostly for Si, Ge and GaN, and no gate oxide or silicon nitride was checked.", "levels": "Passed in HSE06 and DD-r²SCAN, and missed in the other two. 55 of 57 were found, and missed by 0.13 eV on average (10% of the gap), and by up to 0.67. DD-r²SCAN's missed by 0.13, HISS's by 0.18 and r²SCAN's by 0.28. Differences within a host missed by 0.14 eV, which is 90% of their mean size, though those over 0.2 eV had the right sign in 93% of pairs. The only three in oxides (Ga₂O₃ and ZnO) were all about 0.4 eV too shallow (34 to 71% of their depth). HSE06's gaps of GaN and AlN are 8% too narrow, and the other hybrids' 5 to 16% too wide. Oxides' gaps may be further off.", "relaxation_energies": "Missed. 20 were too large by 0.17 eV on average (53% of the measured mean), as an offset and not a factor, and the other hybrids' were larger still. In GaN about 0.07 eV of that comes from how the measured ones are defined. Changes within a host were good to 28%, and those over 0.1 eV had the right sign in 96% of pairs. Ten phonon energies were 37% too low, largely as they leave out the ions beyond the cell.", "light": "Missed. All 16 energies were too low, by 0.45 eV on average (17%; DD-r²SCAN's missed by 12% and HISS's by 11%) and by up to 1.3 in ZnO, though changes over 0.2 eV within a host all had the right sign. Ten widths in GaN were within 11% on average, but their order was unreliable.", "cross_sections": "Missed badly. 30 of 44 got a value. The 16 that release under three times their relaxation energy were off by a median factor of 10, and by up to 10⁵. The other 14 were off by a median factor of about 6,000, and by up to 10¹⁰ or more, nearly all too low, as were all 7 at attractive centres.", "barriers": "Missed. The cross-sections' own had a value for only 11, which missed by 0.02 eV on average, or as much as their size. Of the 16 classical barriers on the curves, 8 were under 0.1 eV, and the rest were 0.12 to 2.3 eV. So a high barrier or a small cross-section here doesn't show that the real capture is slow."}, "known_error": "A random sample, of 69 levels of 25 defects, was repeated in HSE06 in a cell about twice as large, at one k-point. In gaps over 2 eV the levels moved by 0.3% of the gap on average, the relaxation energies by 1.5% of their mean and the barriers by 5% of theirs. In narrower gaps those were 1.3%, 7% and 27%, the last mostly in a few cases. Cross-sections typically moved under twofold, but at worst by over 10⁵ (in Ge). By the later, fuller set of those repeats, about one in nine distances between the minima, and one in seven Huang–Rhys factors, moved by 10% or more. Searching 26 crossings in all coordinates changed their barriers by about 20% of their mean, and lowered 5 by over 0.1 eV. In a small cell, VASP's HSE06 repeated 172 sums of the two relaxation energies to 0.3% of their mean in the wider gaps, and to 0.5% in the narrower. In one more it ended in another electronic state, and was 55% higher. A barrier that rests on an extended curve is rough. Searching 61 defects again, with three times the random moves, found a lower state at 7 of their 183 stable charges (4%).", "definitions": "Q is the mass-weighted distance along the straight line from the higher charge's minimum (x = 0) to the lower's (x = 1). A charge's relaxation energy is its energy at the other's structure above its own minimum. Its phonon energy is from the cell's curvature along Q about that minimum, and its Huang–Rhys factor counts the phonons in its relaxation. A barrier on the curves is the least classical energy at which the two states meet, with the carrier at its band's edge. Tunnelling or a crossing off the line can make a real activation energy far lower, and a repulsive centre's field adds to it. Marcus's is (released − λ)²/4λ, for the mean relaxation energy λ, where the two are within twofold. A capture is inverted if it releases more than the final charge's relaxation energy. Light's energies are vertical ones, between the level and that band's edge. They're given where they lie in the gap and both charges keep the carrier on the defect, and don't show that it glows. A width is at half height, for a Gaussian. It takes one vibration along the line for all those in the cell, and so is narrower than they would give wherever soft and stiff ones both take part. A cross-section is for direct capture by many phonons alone, into one final structure, and is the coefficient over √(3kT/m), with the density-of-states mass. It leaves out capture through excited or hydrogen-like states, other vibrations, Auger capture and light, so a real one can be far larger. The carrier is taken to be in its band, though many oxides trap holes by themselves. A host's atom between the sites, with an empty site beside it, has sometimes just swung aside by about 1 Å, with its bonds whole. A small v is a vacancy.", "notes_with_values_in_HSE06_unless_they_name_another_method": ["Some of these results are doubtful; see the notes after them."], "band_gap_eV": {"HSE06": 3.21, "DD-r²SCAN": 3.69, "HISS": 4.06, "r²SCAN": 2.36}, "level_above_valence_band_eV": {"HSE06": 1.17, "DD-r²SCAN": 1.32, "HISS": 1.23, "r²SCAN": 1.0}, "distance_between_the_minima_u½Å": {"HSE06": 1.58, "DD-r²SCAN": 1.55, "HISS": 1.55, "r²SCAN": 1.51}, "longest_move_of_an_atom_Å": {"HSE06": 0.17, "DD-r²SCAN": 0.17, "HISS": 0.17, "r²SCAN": 0.16}, "part_of_each_relaxation_energy_from_ions_beyond_the_cell_eV": 0.14, "states": [{"charge": 1, "net_spin_μB": 4, "structure_in_HSE06": "One Mn lies 0.42 Å from a 4-fold site of Ga, with 3 N at 1.90 to 1.93 Å and 1 S at 2.32 Å. One S lies on a 4-fold site of N, with 3 Ga at 2.24 to 2.26 Å and 1 Mn at 2.32 Å. Those two atoms are 2.32 Å apart.", "relaxation_energy_eV": {"HSE06": 0.66, "DD-r²SCAN": 0.64, "HISS": 0.72, "r²SCAN": 0.57}, "phonon_energy_meV": {"HSE06": 44, "DD-r²SCAN": 45, "HISS": 48, "r²SCAN": 42}, "Huang_Rhys_factor": {"HSE06": 13.0, "DD-r²SCAN": 13.0, "HISS": 14.0, "r²SCAN": 12.0}}, {"charge": 0, "net_spin_μB": 5, "structure_in_HSE06": "One Mn lies 0.38 Å from a 4-fold site of Ga, with 3 N at 2.02 to 2.03 Å and 1 S at 2.33 Å. One S lies on a 4-fold site of N, with 3 Ga at 2.23 to 2.25 Å and 1 Mn at 2.33 Å. Those two atoms are 2.33 Å apart.", "relaxation_energy_eV": {"HSE06": 0.74, "DD-r²SCAN": 0.74, "HISS": 0.83, "r²SCAN": 0.64}, "phonon_energy_meV": {"HSE06": 44, "DD-r²SCAN": 45, "HISS": 48, "r²SCAN": 42}, "Huang_Rhys_factor": {"HSE06": 15.0, "DD-r²SCAN": 15.0, "HISS": 16.0, "r²SCAN": 13.0}}], "electron_capture": {"reaction": "Mn_Ga–S_N(+1) + e⁻ → Mn_Ga–S_N(0)", "centre": "attractive", "energy_released_eV": {"HSE06": 2.04, "DD-r²SCAN": 2.38, "HISS": 2.82, "r²SCAN": 1.37}, "Marcus's_barrier_eV": {"HSE06": 0.64, "DD-r²SCAN": 1.03, "HISS": 1.37, "r²SCAN": 0.24}, "emitted_light_eV": {"HSE06": 1.3, "DD-r²SCAN": 1.63, "HISS": 2.0, "r²SCAN": 0.73}, "its_width_at_0_K_eV": {"HSE06": 0.48, "DD-r²SCAN": 0.48, "HISS": 0.52, "r²SCAN": 0.44}, "absorbed_light_that_frees_the_carrier_eV": {"HSE06": 2.7, "DD-r²SCAN": 3.01, "HISS": 3.54, "r²SCAN": 1.94}, "doubts_on_the_cross_section": "An attractive centre often captures much faster through its hydrogen-like states.", "direct_multiphonon_cross_section_at_300_K_cm²": {"HSE06": 2.3e-19, "DD-r²SCAN": 1.5e-21, "HISS": 1.6e-23, "r²SCAN": 1.3e-16}, "its_range_among_the_hybrids_in_decades": 4.2, "in_HSE06": {"coupling_eV_per_u½Å": 0.067, "coupling_taken_at": "Mn_Ga–S_N(+1)", "Sommerfeld_factor_at_300_K": 7.4, "coefficient_at_300_K_cm³_per_s": 6.1e-12, "cross_section_cm²": {"150 K": 8.9e-20, "450 K": 9.5e-19}, "its_activation_energy_near_300_K_eV": 0.07}}, "hole_capture": {"reaction": "Mn_Ga–S_N(0) + h⁺ → Mn_Ga–S_N(+1)", "centre": "neutral", "energy_released_eV": {"HSE06": 1.17, "DD-r²SCAN": 1.32, "HISS": 1.23, "r²SCAN": 1.0}, "barrier_rests_on_an_extended_curve_in": "HSE06, DD-r²SCAN and r²SCAN", "barrier_on_the_curves_eV": {"r²SCAN": 0.07}, "Marcus's_barrier_eV": {"HSE06": 0.08, "DD-r²SCAN": 0.14, "HISS": 0.07, "r²SCAN": 0.06}, "emitted_light_eV": {"HSE06": 0.51, "DD-r²SCAN": 0.68, "HISS": 0.52, "r²SCAN": 0.43}, "absorbed_light_that_frees_the_carrier_eV": {"HSE06": 1.91, "DD-r²SCAN": 2.06, "HISS": 2.06, "r²SCAN": 1.64}, "direct_multiphonon_cross_section_at_300_K_cm²": {"HSE06": 3.5e-15, "DD-r²SCAN": 7.4e-16, "HISS": 1.8e-15, "r²SCAN": 5.7e-15}, "its_range_among_the_hybrids_in_decades": 0.7, "in_HSE06": {"coupling_eV_per_u½Å": 0.057, "coupling_taken_at": "Mn_Ga–S_N(+1)", "Sommerfeld_factor_at_300_K": 1.0, "coefficient_at_300_K_cm³_per_s": 3.5e-08, "cross_section_cm²": {"150 K": 3.3e-15, "450 K": 4.2e-15}, "its_activation_energy_near_300_K_eV": 0.01}}, "agreement_between_methods": {"the_level_lies": {"in the gap's lower half": "HSE06, DD-r²SCAN, HISS and r²SCAN"}, "the_lower_barrier_on_the_curves_is": {"the hole's": "HSE06, DD-r²SCAN, HISS and r²SCAN"}, "the_electron's_capture_is": {"inverted": "HSE06, DD-r²SCAN, HISS and r²SCAN"}, "the_hole's_capture_is": {"inverted": "HSE06, DD-r²SCAN, HISS and r²SCAN"}, "range_of_λ_among_the_hybrids_as_percent_of_its_mean": 11}, "atoms_in_HSE06": {"orbital_that_takes_the_carrier": "By Löwdin's projections at x = 0.5 and one k-point, which can make like atoms differ, it has 43% on Mn1 (mostly d), 19% on N3 (mostly p), 12% on N1 (mostly p) and 9% on N2 (mostly p), and 2% on the half of the atoms that is furthest from the defect.", "columns": "atom | place at x = 0, in Å from the defect's middle | move to x = 1, in Å | moments at x = 0 and 1, in μB | Bader charges likewise", "nearest_atoms": ["Mn1 | -0.95 0.52 0.41 | 0.04 0.06 -0.06 | 3.60 4.33 | 1.50 1.29", "S1 | 0.95 -0.52 -0.41 | 0.03 0.00 -0.01 | 0.10 0.10 | -1.07 -1.10", "N1 | -2.28 -0.51 -0.48 | -0.07 -0.09 0.02 | 0.03 0.08 | -1.64 -1.72", "N2 | -0.58 0.44 2.28 | -0.03 -0.04 0.07 | 0.04 0.07 | -1.66 -1.72", "N3 | -0.65 2.25 -0.40 | 0.04 0.15 -0.07 | 0.00 0.08 | -1.60 -1.72", "Ga1 | 1.00 -2.63 0.33 | -0.01 0.01 0.00 | 0.01 0.01 | 1.63 1.62", "Ga2 | 2.81 0.52 0.33 | 0.00 0.01 0.00 | 0.01 0.01 | 1.63 1.62", "Ga3 | 0.99 -0.53 -2.68 | 0.00 0.01 0.00 | 0.01 0.01 | 1.64 1.63", "Ga4 | -2.21 -0.52 2.86 | 0.01 -0.01 0.00 | 0.01 0.02 | 1.67 1.68", "Ga5 | -2.19 -2.36 0.22 | -0.02 0.00 0.01 | 0.01 0.02 | 1.69 1.70", "Ga6 | 0.98 3.13 0.25 | 0.00 0.03 -0.02 | 0.01 0.02 | 1.70 1.70"]}, "curves_in_HSE06": {"columns": "x | Q in u½Å | the cell's energy in eV above its own minimum, of Mn_Ga–S_N(+1) | of Mn_Ga–S_N(0). Brackets mark a point that the curve leaves out, as one charge's electrons are changing their state there or before it, and a dash one that wasn't obtained.", "points": ["-1.98 | -3.12 | 2.607 | (5.083)", "-1.47 | -2.33 | 1.410 | 3.686", "-0.99 | -1.56 | 0.612 | 2.388", "-0.50 | -0.79 | 0.151 | 1.354", "0.00 | 0.00 | 0.000 | 0.598", "0.25 | 0.39 | 0.035 | 0.335", "0.50 | 0.79 | 0.139 | 0.148", "0.75 | 1.18 | 0.303 | 0.037", "1.00 | 1.58 | (0.513) | 0.000", "1.49 | 2.35 | (0.977) | 0.136", "2.03 | 3.20 | (1.703) | 0.592", "2.59 | 4.09 | – | 1.390", "3.20 | 5.05 | – | 2.589"]}, "host_crystal": {"primitive_cell_Å": ["3.1839 0.0000 0.0000", "-1.5920 2.7574 0.0000", "0.0000 0.0000 5.1846"], "supercell_matrix": [[3, -1, 1], [-2, -3, 2], [1, -2, -2]], "nearest_image_Å": 12.6, "means_over_directions_in_r²SCAN": {"optical_permittivity": 5.43, "static_permittivity": 9.95, "mean_longitudinal_optical_phonon_meV": 91}, "masses_of_one_band_and_valley_in_HSE06": {"electron": {"density_of_states": 0.2, "harmonic_mean": 0.2}, "hole": {"density_of_states": 1.4, "harmonic_mean": 0.51}}}, "notes_on_the_results": {"notes_with_values_in_HSE06_unless_they_name_another_method": ["This Mn_Ga–S_N(+1) lies 0.04 eV above the lowest that was found at that charge. The level between the two charges' lowest states is at 1.21 eV from the valence band's edge.", "In HSE06, DD-r²SCAN and r²SCAN the carrier changes its orbital on the defect between the minima. The curves keep to one orbital, so barriers beyond that change are less sure."]}, "run_times": ["HSE06 relaxation and search for lower electronic states in our DFT code, 3 runs (156 atoms): 36 to 60 s each on one H100.", "HSE06 in our DFT code: both charges' relaxations, the points of both curves, and the searches for lower electronic states (156 atoms): 279 s on one H100.", "HSE06 relaxation of the perfect supercell, and band edges in the primitive cell, in our DFT code (156 atoms): 19 s on one H200.", "HSE06 electron–phonon couplings with the band edges in our DFT code (156 atoms): 165 s on one H100.", "DD-r²SCAN in our DFT code: both charges' relaxations, the points of both curves, and the searches for lower electronic states (156 atoms): 332 s on one H100.", "DD-r²SCAN relaxation of the perfect supercell, and band edges in the primitive cell, in our DFT code (156 atoms): 17 s on one H200.", "HISS in our DFT code: both charges' relaxations, the points of both curves, and the searches for lower electronic states (156 atoms): 422 s on one H100.", "HISS relaxation of the perfect supercell, and band edges in the primitive cell, in our DFT code (156 atoms): 28 s on one H200.", "r²SCAN in our DFT code: both charges' relaxations, the points of both curves, and the searches for lower electronic states (156 atoms): 1,411 s on 32 vCPUs (AMD EPYC 9755).", "r²SCAN relaxation of the perfect supercell, and band edges in the primitive cell, in our DFT code (156 atoms): 12 s on one H200."]}